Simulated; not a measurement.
{"title": "HF breaking the Si–O back bond of (*O)₃Si(NH₂), with H₂O as the proton's relay, on α-cristobalite SiO₂(101) with 4.9 NH₂ per nm²", "sort": "cleavage of a back bond", "process": "chemical etching, by neutral molecules or atoms in a vacuum, with no ions, light or solvent", "equation": "(*O)₃Si(NH₂) + HF(g) + H₂O(g) → (*O)₂SiF(NH₂) + *OH + H₂O(g)", "notation": "A star marks an atom that is bound to the rest of the solid, a dot a dangling bond, and (g) one molecule or atom in the gas.", "surface": "α-cristobalite SiO₂(101) with 4.9 NH₂ per nm².", "molecules": ["HF, hydrogen fluoride", "H₂O, water"], "series": [{"series": "A molecule breaks one of a surface atom's bonds (the etchant: HF; the surface: α-cristobalite SiO₂(101) with 4.9 NH₂ per nm²; the site: 1; the bond: to *O (a back bond); the atom's end groups: (NH₂); the atom's bonds to the solid: 3)", "what_changes": "the proton's relay", "here": "H₂O"}, {"series": "A molecule breaks one of a surface atom's bonds (the etchant: HF; the proton's relay: H₂O; the surface: α-cristobalite SiO₂(101) with 4.9 NH₂ per nm²; the site: 1; the bond: to *O (a back bond); the atom's bonds to the solid: 3)", "what_changes": "the atom's end groups", "here": "(NH₂)"}, {"series": "A molecule breaks one of a surface atom's bonds (the etchant: HF; the proton's relay: H₂O; the atom's end groups: (NH₂); the atom's bonds to the solid: 3; the kind of bond: one to the solid)", "what_changes": "the surface and its site, and where an atom has unlike bonds the one that breaks", "here": "α-cristobalite SiO₂(101) with 4.9 NH₂ per nm²; site 1; (*O)₃Si(NH₂); bond to *O (a back bond)"}], "method": {"slab": "The slab was cut from the bulk crystal, with two sheets of tetrahedra. Its lowest layers are held at the bulk's places, and their cut bonds are capped with H. Its top was annealed with the learned potential PET-MAD-S 1.6, and r²SCAN+rVV10 then chose among several forms. For this record DFT relaxed all but the 40 held atoms of the slab's 120 (Si₃₂N₈H₂₄O₅₆), in a periodic cell of 12.86 by 12.86 Å at 99° (1.63 nm²) that is 25 Å high. The cell's sides and the held atoms' places were set beforehand, with our DFT code, another plane-wave PAW code.", "dft": "Plane-wave PAW DFT in VASP 6.6.1, with a cutoff of 500 eV, the Γ point alone, Gaussian smearing of 0.01 eV and a dipole correction. Each gas is one molecule in a box, at the same cutoff. The PAW datasets are VASP's F_GW_new, H_GW, N_GW_new, O_GW_new and Si, whose projectors are applied in real space on slabs. Structures were converged on r²SCAN+rVV10's own forces, to 0.03 eV/Å unless a doubt says otherwise, by our optimiser, in which a learned potential only chooses the next point. Each energy is then a single point from a fresh start, with its total moment held at a whole number. Where a closed shell on a slab had orbitals that polarise easily, or a narrow gap, a start with opposed moments was tried too, and a triplet if that won, if the gap was narrow or, in r²SCAN+rVV10, if one atom had filled and empty levels close together. A molecule with a small gap was tried at other total moments. Other methods began from r²SCAN+rVV10's moments, and on a slab kept an open shell's total. The lowest state is given, and that search can miss a lower one. The values in HSE06-D3(BJ), rev-vdW-DF2 and RPBE are such single points on r²SCAN+rVV10's structures, and not those methods' own minima or saddles. RPBE has no dispersion term, so can put a state that dispersion binds, as it does a large adsorbed molecule, far too high. Short launches in RPBE start each run, seed its spins, and print the charges of r²SCAN+rVV10's orbitals, which they then hold still. Their energies and forces, of which VASP can warn, aren't used. HSE06's exact exchange is on VASP's coarser grid (PRECFOCK = Fast), which by an estimate puts about 1% of such cases off by 0.02 to 0.05 eV, or over 10% of a small value.", "search": "Paths were searched with the potential PET-MAD (PET-MAD-S 1.6, learned from r²SCAN without spin), with D3(BJ) added. From 3 choices of reacting atoms it relaxed 179 poses with the bonds half made, tried to climb from 31 of them to saddles, and drove the bonds from 16 other starts, and found 9 paths, repeats included. 7 of the lowest paths were then tried in DFT. The record gives one that runs downhill from the gas if there is one, and otherwise the lowest, preferring those without side reactions. Each saddle has a negative curvature in DFT, and was followed down on both sides. A lower path, or another reaction altogether, may exist. Any barrier between the gas and the path's start wasn't searched for in DFT. Beside those counts, a second search from 40 new starts, with another learned potential, offered DFT two further paths. The path that is given came from it. The lowest product was also sought by a second search, from new starts. Adsorbed forms were then sought again, by 350 relaxations on PET-MAD, this time also keeping those in which a proton passes to a base. Some began on the nearby NH₂ groups, which was only tried for hydrogen halides. DFT relaxed 2 of the new forms.", "clusters": "A value “on a cluster” is the slab's in HSE06-D3(BJ), plus the named method's less HSE06-D3(BJ)'s on H10FNO4Si2, which is cut from each structure around the reacting atoms, with H on its 5 cut bonds. A gas is its own cluster. Those runs are PySCF's, all-electron and scalar-relativistic (X2C), with density fitting and no counterpoise correction. The functionals are in x2c-TZVPPall with added diffuse functions, and the VV10 and rVV10 terms are evaluated on densities that were converged without them. CCSD(T) is on restricted Hartree–Fock orbitals in x2c-TZVPPall, with a frozen core, and without the empty natural orbitals that MP2 and HSE06 hardly fill. MP2 adds those orbitals and the step to x2c-QZVPPall with diffuse functions, without extrapolating. Whatever the cluster leaves out, such as most of a molecule's binding by dispersion, stays the hybrid's. As a test of the cut, the change from r²SCAN+rVV10 to HSE06-D3(BJ) in the barrier differs by 0.03 eV between cluster and slab, or 2% of that value. In six steps of deposition, ωB97M-V's values on a cluster lay a mean 0.07 eV (6%) from its values on the whole slab in our DFT code, mostly binding more, and 0.19 eV (25%) for one adsorption.", "zero_point_terms": "They are harmonic, from the vibrations of 13 atoms at and around the reacting bonds, with all the others held. DFT's are from central differences of 0.03 Å, which soften the turning of an X–H, so that a free H₂'s or HF's reads up to about 200i cm⁻¹. "}, "known_errors": ["Where 17 saddles from the same search were set against experiments, mostly for small molecules on silicon and metals, r²SCAN+rVV10's energy from the gas was off by 0.38 eV on average (70% of their mean size), and too low in 16. Against seven measured activation energies of eliminations from silanes, halodisilanes and germanes in the gas, r²SCAN+rVV10 with zero-point terms was off by 0.18 eV on average (8%), and missed our mark on the changes between like reactions (0.28 eV off, or about 100% of their mean size). On those molecules ωB97M-V (7%) and CCSD(T) (5%) met our marks. The highest step of one atom's removal didn't predict the measured activation energies of eight whole etches of Si and SiO₂, and missed our mark. Three of those, all by halogens or their atoms, had a stage for which no path to a stable product was found, and the other five were off by 0.8 eV on average (about 80%). These checks, and any counts of repeated searches, are from calculations in our DFT code, another code. The quickest 26 of 28 steps that were searched afresh in both codes had the same sort of outcome, though in one a search found only a part of the path. Their r²SCAN+rVV10 barriers and other energies differed by a mean 0.018 eV (under 2%), and by at most 0.05 eV but for two reaction energies (0.13 and 0.28 eV), whose searches probably found different products. The other 2 weren't compared.", "In a random 44 steps with a whole barrier, a harder search from another seed moved that by a mean 0.04 eV (3%), and lowered no highest saddle by over 0.05 eV, but in two it found only a barrier 0.3 or 0.5 eV (5 or 48%) higher. Of eight with a partial or stray path, it lowered one by 1.05 eV (75% of those barriers' mean). Of 11 with no barrier, it gave a saddle in one. ", "Energies are electronic ones, extrapolated to no smearing, with no zero-point, thermal or entropy terms and no spin–orbit coupling. They hold for this slab and coverage, and the slab's size wasn't varied for this case.", "A lower adsorbed form may still lie nearby. "], "doubts": ["Some of these results are doubtful; see the notes after them."], "reacting_bonds": {"mechanism_searched": "The reacting Si atom gains F, and the O atom from which it parts gains H. The proton goes by way of H₂O, which takes it and gives up one of its own.", "site_and_mechanism": "by a relay", "bonds_to_form": ["Si81–F121", "O123–H122", "O85–H124"], "bonds_to_break": ["F121–H122", "O123–H124", "Si81–O85"]}, "outcome": "Two saddles were found on the path. The step's largest rise is from the adsorbed complex to the products apart.", "values": [{"quantity": "barrier", "definition": "The energy of saddle 1 less that of the adsorbed complex. It's the path's largest rise from a minimum to a later saddle. The path itself starts 0.31 eV above the latter, and no barrier between those two was calculated.", "eV": {"r²SCAN+rVV10": 1.46, "CCSD(T) on a cluster": 1.67, "HSE06-D3(BJ)": 1.61, "rev-vdW-DF2": 1.46, "RPBE": 1.72, "ωB97M-V on a cluster": 1.58}, "agreement": "The slab's 3 methods with dispersion span 0.15 eV, or 10% of r²SCAN+rVV10's value.", "zero_point_term_to_add_eV": {"r²SCAN+rVV10": -0.09}}, {"quantity": "saddle's energy from the gas", "definition": "The energy of saddle 1 less that of the reactants apart. It's negative where the saddle lies below the gas's level.", "eV": {"r²SCAN+rVV10": 0.09, "CCSD(T) on a cluster": 0.52, "HSE06-D3(BJ)": 0.33, "rev-vdW-DF2": 0.18, "RPBE": 0.98, "ωB97M-V on a cluster": 0.38}, "agreement": "The slab's 3 methods with dispersion agree on the sign, and span 0.24 eV. RPBE, without dispersion, has the same sign as r²SCAN+rVV10.", "zero_point_term_to_add_eV": {"r²SCAN+rVV10": 0.12}}, {"quantity": "reverse barrier", "definition": "The energy of saddle 1 less that of the path's end. It's the largest such rise on the way back from the path's end.", "eV": {"r²SCAN+rVV10": 0.36, "CCSD(T) on a cluster": 0.57, "HSE06-D3(BJ)": 0.43, "rev-vdW-DF2": 0.21, "RPBE": 0.15, "ωB97M-V on a cluster": 0.51}, "agreement": "The slab's 3 methods with dispersion span 0.22 eV, or 61% of r²SCAN+rVV10's value.", "zero_point_term_to_add_eV": {"r²SCAN+rVV10": -0.12}}, {"quantity": "largest rise", "definition": "Each method's own largest rise from one state to a later one, between the reactants and the products, among the states that it calculated. In r²SCAN+rVV10 it's from the adsorbed complex to the products apart. In r²SCAN+rVV10 its surface after the step lies 0.97 eV above the lowest product found, so a better way to the gas may need up to that much less.", "eV": {"r²SCAN+rVV10": 1.77, "CCSD(T) on a cluster": 1.69, "HSE06-D3(BJ)": 1.81, "rev-vdW-DF2": 1.86, "RPBE": 1.83, "ωB97M-V on a cluster": 1.7}, "agreement": "The slab's 3 methods with dispersion span 0.09 eV, or 5% of r²SCAN+rVV10's value.", "zero_point_term_to_add_eV": {"r²SCAN+rVV10": -0.07}}, {"quantity": "adsorption energy", "definition": "The energy of the adsorbed complex less that of the reactants apart. It's negative where the gas binds, before it reacts. Only places near the reacting sites were searched.", "eV": {"r²SCAN+rVV10": -1.37, "CCSD(T) on a cluster": -1.15, "HSE06-D3(BJ)": -1.28, "rev-vdW-DF2": -1.28, "RPBE": -0.73, "ωB97M-V on a cluster": -1.21}, "agreement": "The slab's 3 methods with dispersion agree on the sign, and span 0.09 eV, or 7% of r²SCAN+rVV10's value. RPBE, without dispersion, has the same sign as r²SCAN+rVV10.", "zero_point_term_to_add_eV": {"r²SCAN+rVV10": 0.2}}, {"quantity": "reaction energy", "definition": "The energy of the products apart less that of the reactants apart. It's negative where the step releases energy. The surface after was relaxed from this path's end, and may not be in its lowest form.", "eV": {"r²SCAN+rVV10": 0.4, "CCSD(T) on a cluster": 0.54, "HSE06-D3(BJ)": 0.53, "rev-vdW-DF2": 0.57, "RPBE": 1.1, "ωB97M-V on a cluster": 0.5}, "agreement": "The slab's 3 methods with dispersion agree on the sign, and span 0.17 eV, or 42% of r²SCAN+rVV10's value. RPBE, without dispersion, has the same sign as r²SCAN+rVV10.", "zero_point_term_to_add_eV": {"r²SCAN+rVV10": 0.13}}, {"quantity": "reaction energy to the lowest product found", "definition": "The same equation's energy, to the lowest product of a separate search over sites and conformers, which a learned potential proposed and DFT relaxed. No path to that product was calculated. This case's series take this value. Its route or site: by a relay. In it O57 is bonded to H124 and Si53; Si81 is bonded to O78, F121, O85 and N109; F121 is bonded to Si81; H124 is bonded to O57.", "eV": {"r²SCAN+rVV10": -0.58, "HSE06-D3(BJ)": -0.42, "rev-vdW-DF2": -0.47, "RPBE": -0.13}, "agreement": "The slab's 3 methods with dispersion agree on the sign, and span 0.16 eV, or 28% of r²SCAN+rVV10's value. RPBE, without dispersion, has the same sign as r²SCAN+rVV10."}, {"quantity": "reaction energy before anything leaves", "definition": "The energy of the path's end less that of the reactants apart.", "eV": {"r²SCAN+rVV10": -0.28, "CCSD(T) on a cluster": -0.05, "HSE06-D3(BJ)": -0.09, "rev-vdW-DF2": -0.03, "RPBE": 0.83, "ωB97M-V on a cluster": -0.13}, "agreement": "The slab's 3 methods with dispersion agree on the sign, and span 0.25 eV, or 89% of r²SCAN+rVV10's value. RPBE, without dispersion, has the opposite sign to r²SCAN+rVV10.", "zero_point_term_to_add_eV": {"r²SCAN+rVV10": 0.23}}, {"quantity": "desorption energy of what leaves", "definition": "The energy of the products apart less that of the path's end. It includes the surface's relaxation afterwards, and no barrier to it was searched for. In r²SCAN+rVV10 its surface after the step lies 0.97 eV above the lowest product found, so a better way to the gas may need up to that much less.", "eV": {"r²SCAN+rVV10": 0.68, "CCSD(T) on a cluster": 0.6, "HSE06-D3(BJ)": 0.63, "rev-vdW-DF2": 0.61, "RPBE": 0.27, "ωB97M-V on a cluster": 0.63}, "agreement": "The slab's 3 methods with dispersion agree on the sign, and span 0.07 eV, or 10% of r²SCAN+rVV10's value. RPBE, without dispersion, has the same sign as r²SCAN+rVV10.", "zero_point_term_to_add_eV": {"r²SCAN+rVV10": -0.1}}], "rate_constants": {"about": "log₁₀ of rates in s⁻¹ over one saddle at one site, by harmonic transition-state theory. Each takes its method's energies, and r²SCAN+rVV10's quantum vibrations of the atoms that the zero-point terms cover, with those under 50 cm⁻¹ raised to that. The spread is that of the methods with dispersion. It isn't the whole error, since tunnelling, other paths, anharmonic motion and the other atoms' entropy are left out. None is given where a barrier is too low for the theory, or from a molecule that the method binds by under 3kT. They haven't been checked against measurements, and aren't rates of growth or etching.", "tables": [{"of": "From the adsorbed complex over saddle 1. The molecule can desorb instead, so this doesn't rank gases by how readily they react. The products lie above this saddle, so the whole step can be far slower.", "rates": [{"celsius": 25, "log10_per_second": {"r²SCAN+rVV10": -11.3, "CCSD(T) on a cluster": -15.0, "HSE06-D3(BJ)": -13.8, "rev-vdW-DF2": -11.4, "RPBE": -15.7, "ωB97M-V on a cluster": -13.5}, "spread_in_decades": 3.7}, {"celsius": 250, "log10_per_second": {"r²SCAN+rVV10": -1.5, "CCSD(T) on a cluster": -3.6, "HSE06-D3(BJ)": -2.9, "rev-vdW-DF2": -1.5, "RPBE": -4.0, "ωB97M-V on a cluster": -2.7}, "spread_in_decades": 2.1}, {"celsius": 600, "log10_per_second": {"r²SCAN+rVV10": 3.8, "CCSD(T) on a cluster": 2.5, "HSE06-D3(BJ)": 2.9, "rev-vdW-DF2": 3.7, "RPBE": 2.3, "ωB97M-V on a cluster": 3.0}, "spread_in_decades": 1.3}]}, {"of": "Backwards from the path's end over saddle 1. The molecule can desorb instead, so this doesn't rank gases by how readily they react.", "rates": [{"celsius": 25, "log10_per_second": {"r²SCAN+rVV10": 8.1, "CCSD(T) on a cluster": 4.6, "HSE06-D3(BJ)": 7.1, "rev-vdW-DF2": 10.7, "RPBE": 11.8, "ωB97M-V on a cluster": 5.7}, "spread_in_decades": 6.1}, {"celsius": 250, "log10_per_second": {"r²SCAN+rVV10": 9.9, "CCSD(T) on a cluster": 7.8, "HSE06-D3(BJ)": 9.3, "rev-vdW-DF2": 11.3, "RPBE": 11.9, "ωB97M-V on a cluster": 8.5}, "spread_in_decades": 3.5}, {"celsius": 600, "log10_per_second": {"r²SCAN+rVV10": 10.7, "CCSD(T) on a cluster": 9.5, "HSE06-D3(BJ)": 10.4, "rev-vdW-DF2": 11.6, "RPBE": null, "ωB97M-V on a cluster": 9.9}, "spread_in_decades": 2.1}]}]}, "notes": ["Where two minima follow each other on the path, the saddle between them wasn't located. They can differ in conformation or in bonding."], "states": {"about": "All of these are r²SCAN+rVV10's, unless a key names another method. An atom's number is its place in the cell, and a bonded neighbour is any atom within about 1.3 times the sum of the covalent radii, which at a saddle can be a mere contact. Energies count from the surface before the step, with any arriving gas far away. An imaginary wavenumber is from DFT's curvature along a direction that the optimiser's model gave, so its size is roughly a lower limit. Stiff vibrations are the harmonic ones above 1300 cm⁻¹, of the atoms around the reacting bonds alone. A slab's gap and edges are those of the whole thin slab at its k-points, surface states and underside included, so they aren't the material's own. Where a molecule has no bound empty level, its LUMO is a state of its box. The dipole is the whole cell's, and is positive where its positive end is on top. Bader's charges are from VASP's smooth valence density, in basins that critic2 found, and in tests lay up to 0.23 e from those of our DFT code (about 6% of Si's, and 10% of H's). ", "in_order": [{"state": "the surface before the step", "is": "a minimum", "lengths_Å": {"Si81–O85": 1.62}, "stiff_vibrations_per_cm": [1560, 3468, 3613], "bonded_neighbours_Å": {"Si81": "O78 1.62, O85 1.62, O57 1.63, N109 1.71", "O85": "Si61 1.62, Si81 1.62"}, "bader_charges_e": {"Si81": 3.21, "O85": -1.63}, "gap_eV": {"r²SCAN+rVV10": 5.43, "HSE06-D3(BJ)": 6.05}, "band_edges_from_the_vacuum_eV": {"r²SCAN+rVV10": {"highest_filled": -5.93, "lowest_empty": -0.5}, "HSE06-D3(BJ)": {"highest_filled": -6.7, "lowest_empty": -0.64}}, "dipole_e_Å": 1.29, "angles_deg": {"Si81–O85–Si61": 139}}, {"state": "the first arriving gas", "is": "a molecule of HF", "lengths_Å": {"F121–H122": 0.92}, "stiff_vibrations_per_cm": [4055], "bonded_neighbours_Å": {"F121": "H122 0.92", "H122": "F121 0.92"}, "bader_charges_e": {"F121": -0.77, "H122": 0.77}, "homo_lumo_gap_eV": {"r²SCAN+rVV10": 9.72, "HSE06-D3(BJ)": 10.73}}, {"state": "the second arriving gas", "is": "a molecule of H₂O", "lengths_Å": {"O123–H124": 0.96}, "stiff_vibrations_per_cm": [1629, 3778, 3882], "bonded_neighbours_Å": {"O123": "H124 0.96, H125 0.96", "H124": "O123 0.96"}, "bader_charges_e": {"O123": -1.25, "H124": 0.62}, "homo_lumo_gap_eV": {"r²SCAN+rVV10": 7.19, "HSE06-D3(BJ)": 7.95}}, {"state": "the adsorbed complex", "is": "a minimum off the path, the lowest that was found with the gas whole, which may lie at another site", "energy_eV": -1.37, "lengths_Å": {"O123–H122": 1.51, "F121–H122": 0.98, "O123–H124": 0.97, "H125–N109": 1.91, "F121–H107": 1.91}, "stiff_vibrations_per_cm": [1562, 1659, 2911, 3294, 3422, 3582, 3696], "bonded_neighbours_Å": {"H107": "N99 1.02", "N109": "H113 1.01, H117 1.02, Si81 1.71", "F121": "H122 0.98", "H122": "F121 0.98", "O123": "H124 0.97, H125 0.99", "H124": "O123 0.97", "H125": "O123 0.99"}, "bader_charges_e": {"H107": 0.5, "N109": -1.68, "F121": -0.84, "H122": 0.78, "O123": -1.34, "H124": 0.68, "H125": 0.67, "sum over the atoms from the gas": -0.05}, "gap_eV": {"r²SCAN+rVV10": 5.28, "HSE06-D3(BJ)": 5.96}, "dipole_e_Å": 0.72}, {"state": "the path's start", "is": "a minimum", "energy_eV": -1.06, "lengths_Å": {"Si81–F121": 3.77, "O123–H122": 1.54, "O85–H124": 1.79, "F121–H122": 0.97, "O123–H124": 0.98, "Si81–O85": 1.65}}, {"state": "saddle 1", "is": "a saddle", "energy_eV": 0.09, "lengths_Å": {"Si81–F121": 1.98, "O123–H122": 1.07, "O85–H124": 1.19, "F121–H122": 1.32, "O123–H124": 1.23, "Si81–O85": 1.74}, "angles_deg": {"H122–F121–Si81": 114, "O85–Si81–F121": 84, "F121–H122–O123": 154, "H124–O123–H122": 84, "O123–H124–O85": 167, "Si81–O85–H124": 114}, "imaginary_wavenumber_per_cm": 565, "stiff_vibrations_per_cm": [1394, 1556, 1586, 1694, 2303, 3533, 3648, 3798], "bonded_neighbours_Å": {"Si81": "O78 1.62, O57 1.68, O85 1.74, N109 1.71, F121 1.98", "O85": "H124 1.19, Si61 1.68, Si81 1.74", "F121": "Si81 1.98", "H122": "O123 1.07", "O123": "H125 0.96, H122 1.07, H124 1.23", "H124": "O85 1.19, O123 1.23"}, "bader_charges_e": {"Si81": 3.22, "O85": -1.56, "F121": -0.83, "H122": 0.71, "O123": -1.27, "H124": 0.66}, "gap_eV": {"r²SCAN+rVV10": 4.9, "HSE06-D3(BJ)": 5.54}, "dipole_e_Å": 1.19}, {"state": "intermediate 1", "is": "a minimum", "energy_eV": -0.03, "lengths_Å": {"Si81–F121": 1.77, "O123–H122": 0.98, "O85–H124": 1.01, "F121–H122": 1.66, "O123–H124": 1.62, "Si81–O85": 1.83}}, {"state": "intermediate 2", "is": "a minimum", "energy_eV": -0.25, "lengths_Å": {"Si81–F121": 1.67, "O123–H122": 0.97, "O85–H124": 1.02, "F121–H122": 2.34, "O123–H124": 1.56, "Si81–O85": 1.92}}, {"state": "saddle 2", "is": "a saddle", "energy_eV": -0.22, "lengths_Å": {"Si81–F121": 1.64, "O123–H122": 0.97, "O85–H124": 1.0, "F121–H122": 2.27, "O123–H124": 1.69, "Si81–O85": 2.21}, "angles_deg": {"H122–F121–Si81": 114, "O85–Si81–F121": 73, "F121–H122–O123": 122, "H124–O123–H122": 95, "O123–H124–O85": 169, "Si81–O85–H124": 102}, "stiff_vibrations_per_cm": [1301, 1572, 1660, 3112, 3427, 3499, 3620, 3776], "bonded_neighbours_Å": {"Si81": "O78 1.63, O57 1.64, O85 2.21, F121 1.64, N109 1.73", "O85": "H124 1.00, Si61 1.63, Si81 2.21", "F121": "Si81 1.64", "H122": "O123 0.97", "O123": "H122 0.97, H125 0.98", "H124": "O85 1.00"}, "bader_charges_e": {"Si81": 3.22, "O85": -1.49, "F121": -0.86, "H122": 0.65, "O123": -1.31, "H124": 0.67}, "gap_eV": {"r²SCAN+rVV10": 5.17, "HSE06-D3(BJ)": 5.85}, "dipole_e_Å": 0.96}, {"state": "the path's end", "is": "a minimum", "energy_eV": -0.28, "lengths_Å": {"Si81–F121": 1.6, "O123–H122": 0.96, "O85–H124": 0.98, "F121–H122": 2.26, "O123–H124": 1.77, "Si81–O85": 2.73}, "stiff_vibrations_per_cm": [1560, 1664, 3375, 3461, 3500, 3627, 3782], "bonded_neighbours_Å": {"Si81": "F121 1.60, O57 1.61, O78 1.62, N109 1.71", "O85": "H124 0.98, Si61 1.60", "F121": "Si81 1.60", "H122": "O123 0.96", "O123": "H122 0.96, H125 0.98", "H124": "O85 0.98"}, "bader_charges_e": {"Si81": 3.22, "O85": -1.48, "F121": -0.85, "H122": 0.64, "O123": -1.32, "H124": 0.67}, "gap_eV": {"r²SCAN+rVV10": 5.23, "HSE06-D3(BJ)": 5.94}, "dipole_e_Å": 1.01}, {"state": "the surface after the step", "is": "a minimum", "lengths_Å": {"Si81–F121": 1.58, "O85–H124": 0.97, "Si81–O85": 3.0}, "stiff_vibrations_per_cm": [1557, 3500, 3622, 3706], "bonded_neighbours_Å": {"Si81": "F121 1.58, O57 1.62, O78 1.62, N109 1.70", "O85": "H124 0.97, Si61 1.61", "F121": "Si81 1.58", "H124": "O85 0.97"}, "bader_charges_e": {"Si81": 3.22, "O85": -1.48, "F121": -0.84, "H124": 0.68}, "gap_eV": {"r²SCAN+rVV10": 5.33, "HSE06-D3(BJ)": 6.07}, "band_edges_from_the_vacuum_eV": {"r²SCAN+rVV10": {"highest_filled": -6.11, "lowest_empty": -0.77}, "HSE06-D3(BJ)": {"highest_filled": -6.88, "lowest_empty": -0.8}}, "dipole_e_Å": 0.86}, {"state": "the leaving gas", "is": "a molecule of H₂O", "lengths_Å": {"O123–H122": 0.96}, "stiff_vibrations_per_cm": [1637, 3787, 3890], "bonded_neighbours_Å": {"H122": "O123 0.96", "O123": "H122 0.96, H125 0.96"}, "bader_charges_e": {"H122": 0.63, "O123": -1.25}, "homo_lumo_gap_eV": {"r²SCAN+rVV10": 7.19, "HSE06-D3(BJ)": 7.96}}]}, "structures": {"about": "Positions in Å of the reacting groups and the atoms that hold them, with the vacuum along +z. The minima and saddles are r²SCAN+rVV10's. The slab is periodic in its plane, so two bonded atoms may be printed a cell apart.", "the path's start": "O57 5.37 11.12 11.67; Si61 7.42 14.03 11.84; O78 3.78 13.09 12.41; Si81 5.10 12.25 12.79; O85 6.37 13.30 12.86; N109 4.86 11.52 14.32; F121 3.66 13.85 15.89; H122 4.48 14.29 15.59; O123 5.83 14.83 15.10; H124 6.06 14.35 14.27; H125 6.53 14.60 15.72", "saddle 1": "O57 5.53 11.36 11.73; Si61 7.46 14.05 11.80; O78 3.78 13.02 12.40; Si81 5.09 12.31 13.04; O85 6.44 13.41 12.96; N109 5.12 11.07 14.22; F121 4.57 13.39 14.62; H122 5.54 14.15 15.07; O123 6.49 14.64 15.02; H124 6.60 14.04 13.95; H125 7.09 14.25 15.67", "saddle 2": "O57 5.41 11.01 11.86; Si61 7.60 13.89 11.74; O78 3.94 13.04 12.44; Si81 4.88 11.90 13.14; O85 6.82 12.90 12.77; N109 4.09 10.62 13.98; F121 5.33 12.58 14.55; H122 7.31 11.84 15.37; O123 8.09 11.74 14.81; H124 7.40 12.48 13.46; H125 8.26 10.78 14.76", "the path's end": "O57 5.41 10.79 12.00; Si61 7.75 13.88 11.68; O78 3.90 12.83 12.48; Si81 4.72 11.62 13.20; O85 7.14 12.78 12.67; N109 3.88 10.48 14.14; F121 5.50 12.29 14.43; H122 7.54 11.82 15.27; O123 8.39 11.68 14.84; H124 7.70 12.36 13.35; H125 8.51 10.71 14.82"}, "notes_on_the_results": {"doubts": ["Its top sheet keeps the crystal's tilts. In r²SCAN+rVV10 another pattern of tilts is lower, by 9 meV for each NH₂.", "Another proposed path, which might be lower, came to nothing in DFT. The path has a hump, at which no saddle was found."]}, "run_times": ["search for the lowest product with the learned potential PET-MAD and D3(BJ), 2 runs (122 to 125 atoms): 382 to 693 s each on 16 vCPUs (AMD EPYC).", "search for the step's paths with the learned potential PET-MAD and D3(BJ) (125 atoms): 8,205 s on 16 vCPUs (AMD EPYC).", "starts for a second search with the learned potential PET-MAD and D3(BJ) (125 atoms): 419 s on 8 vCPUs (AMD EPYC).", "searches for saddles and their ends with a learned potential, and not DFT (125 atoms): 245 s on one shared H100.", "single points on a second search's paths with the learned potential PET-MAD and D3(BJ) (125 atoms): 321 s on 4 vCPUs (AMD EPYC).", "first guesses at the step's saddles with the learned potential PET-MAD and D3(BJ) (122 atoms): 424 s on 16 vCPUs (AMD EPYC).", "relaxations with a learned potential, and not DFT (122 atoms): 42 s on one shared H100.", "checks of the proposed structures with the learned potential PET-MAD and D3(BJ) (122 atoms): 39 s on 8 vCPUs (AMD EPYC).", "search for adsorbed complexes with the learned potential PET-MAD and D3(BJ), 3 runs (125 atoms): 755 to 931 s each on 16 vCPUs (AMD EPYC, Intel Xeon).", "single points of a molecule or a capped cluster in HSE06-D3(BJ), ωB97M-V, r²SCAN+rVV10, in a triple-zeta basis, in PySCF, 9 runs (2 to 18 atoms): 10 to 139 s each on 8 vCPUs (AMD EPYC).", "CCSD(T) of a molecule or a capped cluster in a triple-zeta basis, with MP2 in a quadruple-zeta one, in PySCF, 4 runs (2 to 13 atoms): 6 to 137 s each on 8 vCPUs (AMD EPYC).", "CCSD(T) of a molecule or a capped cluster in a triple-zeta basis, with MP2 in a quadruple-zeta one, in PySCF, 5 runs (15 to 18 atoms): 226 to 682 s each on 16 vCPUs (AMD EPYC, Intel Xeon)."]}